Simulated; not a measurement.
{"formula": "C16H12O5Zn", "space_group": "P2/c", "property": "spin–orbit splittings at the band edges", "method": {"name": "r²SCAN with spin–orbit coupling", "program": "dft", "known_error": "In our tests on 11 semiconductors with no atom heavier than tellurium, r²SCAN's split-off energies were typically 5% under the measured ones (in Carrier and Wei, arXiv:cond-mat/0403409), while its gaps are usually too narrow, and its spin splittings have had only one test against measurement (Sakano et al., arXiv:1205.3005)."}, "notes": ["The bands, and so the gap, were made self-consistent with spin–orbit coupling, with no atom moved.", "The crystal has an inversion, which with time reversal keeps every level twofold, so no band's spins are split.", "Coordinates of k are in the reciprocal axes of the conventional cell.", "The remaining notes are on the crystal's structure and ground state.", "The gap in r²SCAN+rVV10 is typically 20 to 30% too narrow, by our tests."], "values": {"r²SCAN_gap_without_the_coupling_eV": 2.08, "r²SCAN_gap_with_the_coupling_eV": 2.08, "valence_top_at": "near k = (0.5, 0.04, 0)", "conduction_bottom_at": "zone-boundary point k = (0.5, 0.5, 0)", "valence_spin_splitting_meV": 0, "valence_spin_splitting_coefficient_α_eV_Å": 0, "conduction_spin_splitting_meV": 0, "conduction_spin_splitting_coefficient_α_eV_Å": 0}, "structure": {"cell": {"a": 14.733, "b": 6.33, "c": 7.013, "beta": 92.39}, "sites": [["Zn", "2e", 0, 0.1902, 0.25], ["H", "4g", 0.0268, 0.4035, 0.6565], ["H", "4g", 0.1728, 0.4626, 0.4507], ["H", "4g", 0.2834, 0.1146, 0.179], ["H", "4g", 0.3264, 0.3963, 0.9164], ["H", "4g", 0.4389, 0.0238, 0.6421], ["H", "4g", 0.4604, 0.2835, 0.9467], ["C", "4g", 0.1253, 0.083, 0.5916], ["C", "4g", 0.2184, 0.1659, 0.569], ["C", "4g", 0.2315, 0.3682, 0.4943], ["C", "4g", 0.2938, 0.0421, 0.6217], ["C", "4g", 0.3181, 0.4467, 0.4751], ["C", "4g", 0.3804, 0.1204, 0.6005], ["C", "4g", 0.3948, 0.3248, 0.5295], ["C", "4g", 0.4874, 0.4006, 0.5202], ["O", "2e", 0, 0.5012, 0.25], ["O", "4g", 0.0572, 0.1936, 0.538], ["O", "4g", 0.1181, 0.0972, 0.1678]], "relaxed_in": "r²SCAN+rVV10", "starting_structure": "a measured one from the Crystallography Open Database"}, "ground_state": {"method": "r²SCAN+rVV10", "program": "dft", "energy_above_hull_meV_per_atom": 159, "magnetic_order": "none"}, "notes_on_the_results": {"notes": ["Without the coupling, neither edge is a threefold level that lies clear of the other bands, so no split-off energy is given."]}, "run_times": {"this_property": ["r²SCAN single point, 2 runs (68 atoms): 8 s (18 k-points) and 15 s (60 k-points) on 16 vCPUs (AMD EPYC).", "r²SCAN single point with band energies, 2 runs (68 atoms, 18 k-points): 16 s (bands at 29 k-points) and 24 s (bands at 58 k-points) on 16 vCPUs (AMD EPYC).", "r²SCAN+SOC single point with band energies (68 atoms, 18 k-points, with a search for the band edges over many further k-points): 32 s on 16 vCPUs (AMD EPYC).", "Together these used 25 vCPU-minutes."]}}